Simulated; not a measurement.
{"material": "amorphous Ga₂₆Te₆₅Se₉", "family": "selector and phase-change alloys", "design": {"base": "Te", "second": "Ga", "second_percent": 26, "third": "Se", "third_percent": 9, "fourth": null, "fourth_percent": 0}, "nominal_atomic_percent": {"Ga": 26.0, "Se": 9.0, "Te": 65.0}, "method": "One cell of this glass, which learned potentials quenched from the melt and DFT then relaxed. One cell's values scatter about the glass's. The melts were cooled under a load, which was chosen to bring six trial glasses near their measured densities. So fast a quench leaves more disorder than a real glass has, and the composition may really crystallise or unmix. The cells were relaxed in r²SCAN+rVV10 at one k-point, without spin, first by VASP and then more tightly by our DFT code, which moved this cell's atoms by up to 0.02 Å. The density, the neighbours, the spectrum and HSE06's levels are our DFT code's, of the cells as it left them. The moduli, the formation energy and any dielectric constant are VASP's, of the cells as VASP had left them. A cell counts as relaxed if no force is over 0.15 eV/Å. A learned potential proposes how the ions follow a strain or a field, and directions in which it slides are pinned. That can leave one cell's modulus a fifth too high. The moduli are Voigt's averages, an upper bound. Neighbours are counted within 0.4 Å of the sum of their covalent radii but not across four-membered rings, and their means are over the atoms. The mean bond length averages each kind of bond's median. The formation energy is from the elements' crystals and molecules, whose runs had their own cutoff and k-meshes, with no correction. The electrons' responses are plain r²SCAN's. The spectrum is our DFT code's, of independent electrons on a 2×2×2 mesh, with the empty bands raised by HSE06's shift. Tauc's line is fitted where α is 100,000 to 400,000 per cm. The index is at 1550 nm, from that spectrum alone. The index leaves out the defects' absorption, below the Tauc gap or under 0.25 eV in r²SCAN. From that cut up to the foot of the range of Tauc's fit, or to 0.2 eV above the cut if that is higher, ε₂ is capped by a curve of Tauc's form, (1 − cut/E)², which is scaled to meet the spectrum there, so that ε₂ falls to zero with no step. That shape is a choice. The cut, and the share of ε₂ that the cap keeps, are the whole glass's. A nearly gapless cell's index can be a fifth from the others'. In plain r²SCAN this cell's gap is 0.31 eV at Γ, but 0.01 eV on the spectrum's mesh, so a gap at Γ overstates its band gap.", "check_against_measurements": {"summary": "Against measurements on chalcogenide films and glasses, this method's mean error, and its root-mean-square error in a change, were: density 3% low and 4% (32 cases, and 1 with no value); Young's modulus 14% low and 20% (32 cases); index 7% high and 11% (18 cases); dielectric constant κ 4% high and 24% (8 cases, and 2 with no value); Tauc gap 22% low and 29% (27 cases). Over amorphous materials of all sorts, they were 1% high and 2% for 50 bond lengths, and 1% high and 13% for 53 coordination numbers. Between like materials the Tauc gap did no better than predicting no change. There were too few cases to judge dielectric constant κ. No formation energy or thermal conductivity was compared. The check didn't have the cap on the spectrum, or our DFT code's relaxation, spectra and levels, so the errors with those are untested.", "properties": {"density": {"bar": "met", "least_change_taken_as_resolved": "10%"}, "Young's modulus": {"bar": "missed, with an error in a change of 20%, against a bar of 13% and 44% for predicting no change", "least_change_taken_as_resolved": "22%"}, "refractive index": {"bar": "missed, with an error in a change of 11%, against a bar of 3.5% and 22% for predicting no change", "least_change_taken_as_resolved": "13%"}, "mean bond length": {"bar": "missed, with an error in a change of 2.7% among films, against a bar of 2% and 22% for predicting no change", "least_change_taken_as_resolved": "4%"}, "mean coordination number": {"bar": "missed, with an error in a change of 13% (15% among films), against a bar of 10% and 69% for predicting no change", "least_change_taken_as_resolved": "17%"}}, "failed": {"Tauc gap, between like materials": "an error in a change of 29%, against a bar of 9% and 24% for predicting no change"}}, "atoms_in_the_cell": {"Ga": 26, "Se": 9, "Te": 65}, "density_g_per_cm3": 5.437, "youngs_modulus_gpa": null, "mean_coordination": 2.9, "mean_bond_length_angstrom": 2.677, "formation_energy_ev_per_atom": -0.185, "refractive_index": 3.748, "bulk_modulus_gpa": null, "shear_modulus_gpa": null, "hse06_gap_between_levels_at_gamma_ev": 0.484, "failures": ["It gave no response to a field. As VASP had left it, its gap in r²SCAN is under 0.25 eV, which is too narrow for a finite field."], "structure_from_the_learned_potential": {"cubic_cell_side_angstrom": 14.951, "positions_angstrom": {"Ga": [[11.833, 13.008, 7.983], [2.9, 11.351, 12.512], [9.595, 6.086, 13.284], [13.098, 1.863, 8.514], [7.282, 8.505, 13.324], [6.033, 10.126, 1.733], [14.208, 13.945, 5.116], [3.091, 13.236, 6.521], [6.828, 6.902, 1.187], [5.416, 13.411, 3.684], [14.398, 10.096, 6.145], [4.894, 1.74, 6.099], [2.212, 2.716, 8.464], [12.496, 11.282, 2.699], [5.026, 5.863, 8.853], [0.026, 13.51, 12.999], [6.171, 12.943, 12.428], [8.493, 2.035, 3.967], [13.781, 8.065, 2.396], [11.569, 9.139, 9.254], [6.155, 5.063, 5.731], [14.238, 14.556, 1.346], [14.303, 10.787, 14.298], [11.53, 0.331, 14.678], [11.819, 4.63, 4.42], [10.851, 0.771, 11.002]], "Se": [[5.772, 14.897, 1.877], [11.936, 14.02, 5.836], [4.109, 5.441, 11.039], [4.144, 3.861, 5.209], [4.11, 1.372, 8.322], [12.695, 9.68, 0.86], [6.83, 4.577, 7.957], [8.914, 7.705, 0.079], [13.065, 12.095, 12.744]], "Te": [[0.686, 13.901, 7.406], [10.753, 10.182, 4.278], [13.002, 14.616, 9.923], [2.665, 5.23, 7.515], [5.375, 7.624, 5.448], [1.333, 8.126, 1.752], [12.045, 5.98, 2.025], [11.426, 3.221, 11.801], [7.397, 0.29, 12.99], [14.029, 0.957, 13.975], [6.899, 12.063, 5.376], [13.013, 8.209, 4.945], [14.927, 0.903, 3.429], [10.627, 2.582, 0.992], [9.411, 12.398, 8.718], [0.771, 4.38, 3.579], [7.883, 4.652, 3.675], [8.936, 12.365, 3.446], [9.967, 5.981, 8.31], [4.364, 12.656, 14.224], [10.747, 2.455, 7.547], [13.948, 3.785, 10.109], [1.236, 6.447, 9.837], [0.885, 12.661, 0.515], [12.026, 6.825, 12.709], [5.374, 8.422, 8.236], [12.585, 6.797, 8.648], [3.935, 11.486, 2.509], [11.776, 13.732, 1.925], [5.08, 8.416, 14.836], [3.321, 10.769, 5.293], [7.391, 1.037, 6.03], [1.529, 9.214, 9.948], [13.34, 4.135, 0.234], [0.498, 5.246, 13.785], [3.485, 14.93, 4.612], [8.173, 0.773, 1.706], [7.283, 8.388, 3.416], [11.117, 9.275, 11.857], [1.333, 9.351, 13.347], [2.154, 6.717, 3.967], [14.106, 4.719, 5.848], [9.902, 6.141, 5.556], [8.066, 11.549, 0.928], [14.834, 11.615, 3.988], [9.395, 9.708, 7.962], [1.295, 2.456, 10.871], [1.742, 9.091, 7.066], [4.512, 9.707, 11.018], [9.136, 3.476, 13.511], [2.712, 4.498, 0.303], [13.433, 10.953, 8.469], [1.787, 13.271, 11.128], [7.268, 10.607, 11.725], [3.1, 1.817, 14.801], [6.341, 4.383, 1.291], [10.06, 14.046, 12.892], [9.083, 0.89, 9.108], [11.189, 2.084, 3.991], [7.778, 6.7, 11.464], [4.942, 12.252, 8.076], [5.968, 13.995, 10.025], [6.068, 4.234, 12.187], [4.567, 1.673, 12.434], [0.184, 1.869, 6.785]]}}, "structure_relaxed_by_dft": {"cubic_cell_side_angstrom": 14.894, "positions_angstrom": {"Ga": [[11.81, 12.927, 7.947], [3.098, 11.314, 12.428], [9.631, 6.114, 13.356], [12.982, 2.018, 8.572], [7.3, 8.535, 13.446], [5.936, 10.038, 1.874], [14.122, 13.933, 5.065], [3.158, 14.262, 7.216], [6.768, 6.854, 1.306], [5.325, 13.304, 3.835], [14.312, 10.052, 5.975], [4.856, 1.743, 5.819], [2.061, 2.809, 8.386], [12.426, 11.225, 2.593], [4.996, 5.812, 8.826], [0.055, 13.349, 12.817], [6.125, 12.944, 12.531], [8.516, 1.922, 3.86], [13.614, 7.985, 2.406], [11.788, 9.055, 9.1], [6.161, 4.89, 5.751], [14.167, 14.361, 1.247], [14.24, 10.613, 14.077], [11.495, 0.183, 14.457], [11.834, 4.603, 4.407], [10.704, 0.765, 10.961]], "Se": [[5.64, 14.878, 2.099], [11.846, 13.985, 5.82], [4.13, 5.547, 11.031], [4.065, 3.894, 5.131], [4.062, 1.464, 8.164], [12.624, 9.592, 0.773], [6.728, 4.395, 7.995], [8.889, 7.652, 0.27], [13.05, 11.924, 12.516]], "Te": [[0.551, 14.023, 7.449], [10.655, 10.229, 4.231], [12.861, 14.623, 9.857], [2.61, 5.282, 7.484], [5.29, 7.436, 5.382], [1.187, 8.336, 1.81], [11.978, 5.88, 1.992], [11.361, 3.161, 11.857], [7.232, 0.442, 12.888], [13.997, 0.817, 13.807], [6.841, 12.096, 5.596], [12.811, 8.2, 4.912], [14.878, 0.838, 3.276], [10.623, 2.39, 0.94], [9.413, 12.13, 8.684], [0.822, 4.26, 3.216], [7.851, 4.546, 3.697], [8.819, 12.39, 3.516], [10.04, 6.055, 8.333], [4.331, 12.577, 14.312], [10.559, 2.687, 7.665], [13.923, 3.765, 10.308], [1.029, 6.555, 9.684], [0.886, 12.441, 0.387], [12.042, 6.864, 12.706], [5.454, 8.337, 8.033], [12.758, 6.664, 8.574], [3.793, 11.236, 2.797], [11.672, 13.634, 1.825], [5.049, 8.369, 14.849], [3.575, 10.734, 5.649], [7.33, 1.059, 5.961], [1.57, 9.28, 10.085], [13.301, 4.146, 0.105], [0.61, 5.245, 13.826], [3.336, 14.802, 4.679], [8.042, 0.744, 1.585], [7.266, 8.372, 3.558], [11.041, 9.188, 11.628], [1.45, 9.193, 12.996], [2.4, 6.465, 3.441], [14.209, 4.823, 5.602], [9.822, 6.022, 5.566], [7.912, 11.499, 1.035], [14.755, 11.627, 3.925], [9.556, 9.515, 7.751], [1.379, 2.366, 10.833], [1.704, 8.951, 6.627], [4.786, 9.766, 10.998], [9.078, 3.535, 13.614], [2.765, 4.284, 0.436], [13.528, 10.951, 8.354], [1.841, 13.045, 10.951], [7.366, 10.66, 11.86], [3.105, 1.645, 14.666], [6.174, 4.36, 1.436], [9.932, 13.9, 12.744], [8.92, 0.95, 9.066], [11.187, 2.071, 4.079], [7.803, 6.777, 11.532], [4.754, 12.413, 8.103], [6.089, 13.973, 10.121], [6.112, 4.354, 12.138], [4.547, 1.699, 12.296], [0.037, 2.005, 6.707]]}}, "structure_as_vasp_had_left_it": {"cubic_cell_side_angstrom": 14.906, "positions_angstrom": {"Ga": [[11.825, 12.943, 7.951], [3.1, 11.328, 12.44], [9.645, 6.122, 13.375], [12.992, 2.022, 8.572], [7.308, 8.541, 13.467], [5.941, 10.041, 1.885], [14.141, 13.944, 5.063], [3.159, 14.287, 7.233], [6.777, 6.858, 1.316], [5.328, 13.318, 3.844], [14.321, 10.058, 5.978], [4.858, 1.746, 5.815], [2.058, 2.814, 8.385], [12.432, 11.228, 2.591], [4.992, 5.812, 8.836], [0.051, 13.349, 12.821], [6.128, 12.96, 12.55], [8.522, 1.918, 3.858], [13.62, 7.99, 2.405], [11.791, 9.063, 9.11], [6.161, 4.889, 5.761], [14.175, 14.363, 1.242], [14.241, 10.612, 14.079], [11.508, 0.179, 14.462], [11.849, 4.601, 4.405], [10.712, 0.771, 10.968]], "Se": [[5.64, 14.905, 2.116], [11.863, 14.001, 5.822], [4.13, 5.561, 11.048], [4.063, 3.9, 5.128], [4.071, 1.478, 8.171], [12.622, 9.593, 0.767], [6.722, 4.386, 8.009], [8.9, 7.663, 0.278], [13.059, 11.921, 12.508]], "Te": [[0.551, 14.031, 7.456], [10.663, 10.235, 4.237], [12.875, 14.638, 9.865], [2.603, 5.295, 7.491], [5.285, 7.436, 5.393], [1.178, 8.343, 1.801], [11.98, 5.884, 1.99], [11.371, 3.169, 11.871], [7.235, 0.45, 12.901], [14.015, 0.81, 13.811], [6.836, 12.114, 5.618], [12.818, 8.201, 4.915], [14.898, 0.834, 3.266], [10.643, 2.384, 0.952], [9.422, 12.15, 8.683], [0.83, 4.259, 3.198], [7.863, 4.55, 3.707], [8.825, 12.399, 3.526], [10.042, 6.072, 8.333], [4.327, 12.594, 14.329], [10.564, 2.699, 7.673], [13.937, 3.771, 10.311], [1.02, 6.558, 9.702], [0.881, 12.435, 0.382], [12.058, 6.877, 12.726], [5.462, 8.34, 8.047], [12.769, 6.668, 8.588], [3.795, 11.243, 2.805], [11.676, 13.641, 1.823], [5.051, 8.368, 14.869], [3.597, 10.736, 5.659], [7.336, 1.066, 5.965], [1.578, 9.291, 10.092], [13.312, 4.159, 0.086], [0.624, 5.248, 13.834], [3.333, 14.812, 4.691], [8.04, 0.754, 1.577], [7.273, 8.376, 3.572], [11.037, 9.195, 11.64], [1.453, 9.194, 12.996], [2.41, 6.47, 3.426], [14.228, 4.826, 5.597], [9.832, 6.025, 5.56], [7.908, 11.516, 1.043], [14.767, 11.632, 3.923], [9.562, 9.526, 7.753], [1.379, 2.358, 10.83], [1.703, 8.951, 6.621], [4.796, 9.776, 11.014], [9.086, 3.541, 13.626], [2.768, 4.272, 0.452], [13.539, 10.959, 8.364], [1.848, 13.06, 10.959], [7.379, 10.675, 11.887], [3.1, 1.628, 14.68], [6.182, 4.361, 1.438], [9.941, 13.909, 12.747], [8.932, 0.942, 9.065], [11.201, 2.063, 4.075], [7.816, 6.787, 11.544], [4.753, 12.428, 8.11], [6.103, 13.983, 10.132], [6.12, 4.377, 12.155], [4.554, 1.7, 12.315], [0.036, 2.006, 6.7]]}}, "notes_on_the_results": {"why_null": "Values of youngs_modulus_gpa, bulk_modulus_gpa and shear_modulus_gpa that aren't known to be sound are left out."}, "run_times": ["melt and quench on a learned NEP in LAMMPS, and an anneal on PET-MAD-S 1.6, 6 runs (100 atoms): 1,033 to 1,137 s each on 4 vCPUs (AMD EPYC).", "r²SCAN+rVV10 relaxation in our DFT code, 6 runs (100 atoms): 105 to 266 s each on 8 vCPUs (AMD EPYC, Intel Xeon).", "r²SCAN optical spectrum and HSE06 levels in our DFT code, 6 runs (100 atoms): 128 to 239 s each on 16 vCPUs (AMD EPYC, Intel Xeon)."]}